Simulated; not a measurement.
{"material": "Hf0.5Zr0.5O2 with La on 6.25% of the cation sites, Ga on 6.25% of the cation sites and compensating vacancies on 3.12% of the O sites, stress-free", "wanted": "its permittivity, stiffness and piezoelectric constants", "series": ["Hf0.5Zr0.5O2 with 2 La on cation sites, 2 X on cation sites and 2 anion vacancies, in a cell of 32 formula units, stress-free: the element X changes", "Hf0.5Zr0.5O2 with n La on cation sites, n Ga on cation sites and n anion vacancies, in a cell of 32 formula units, stress-free: the number n changes", "Fluorite oxides with 2 La on cation sites, 2 Ga on cation sites and 2 anion vacancies, in a cell of 32 formula units, stress-free: the host changes", "Hf0.5Zr0.5O2 with 2 X on cation sites, 2 Ga on cation sites and 2 anion vacancies, in a cell of 32 formula units, stress-free: the element X changes"], "method": "Plane-wave PAW DFT in our DFT code, at 0 K, in a neutral periodic cell of 32 formula units, Hf14Zr14La2Ga2O62, with a smooth cutoff centred at 570 eV (510 in HSE06). Structures were searched with the learned potential PET-MAD, and relaxed on the forces of r²SCAN+rVV10. The cations are in one fixed quasi-random arrangement. Vacancies and guest anions are on the lowest sites that a search of each stress-free phase found. The search for the tetragonal phase leans against forms in which Hf and Zr lose their eighth bond, so such a form can lie lower. The cell's edges are relaxed and its angles held, but for the monoclinic one. Values in r²SCAN, PBEsol, LDA and HSE06 are each relaxed again in that functional, on its own lattice. Gaps are between the last filled and the first empty level on four k-points that include Γ, after a search for lower electronic states. Optical permittivities and Born charges are by perturbation theory, on k-points that our DFT code refines. The ions' harmonic response, the stiffness and the Berry phases are by finite differences on the k-point (¼, ¼, ¼), and in HSE06 on those four points.", "definitions": "Permittivities are relative and at fixed strain, stiffnesses are at fixed field, and piezoelectric constants are the proper ones. All are those of one domain, with no part from moving walls, hopping defects or a change of phase. Axes 1, 2 and 3 are x, y and z, which lie along or near each cell's a, b and c. In the polar phase a is the long axis, and c points along the polarisation as counted from the fluorite structure. The tetragonal phase has a cell like the fluorite's, and its fourfold axis is that of its largest shift, which is usually a. d33f is along c, with the plane across it clamped. A mean is a third of the trace. The effective polar frequency is that at which one vibration with all the Born charges' strength would give the ions' part of the permittivity. The shifts are means along axis 3, for a field or a strain along it, and linearity is tested only there. Coordinations are Hoppe's effective ones.", "known_errors": ["Mean errors of r²SCAN+rVV10 against measurements at room temperature, with marks that were set beforehand: monoclinic and polar fluorites' static permittivity, 17% on 4 values (mark 25%); bulk yttria-stabilised zirconia's static permittivity, 21% on 4 values (mark 20%) and 44% on 1 change with doping, which misses; doped tetragonal and cubic films' static permittivity, 41% on 6 values (mark 25%), which misses; yttria-stabilised zirconia's optical permittivity, 9% on 1 value (mark 10%).", "For HfO2 and its alloys alone, the sizes were off by these amounts: static permittivity −31 to +145% (8 values).", "For ZrO2 and its alloys alone, the sizes were off by these amounts: static permittivity −11 to +27% (6 values); optical permittivity +9% (1 value).", "Laboratories differ by up to about half on these permittivities. Stiffnesses, piezoelectric constants, strained films and uncompensated vacancies weren't checked against measurements.", "Against denser k-meshes, in one or two doped cells, the semilocal permittivities, stiffnesses and e33 moved by 0.2% at most, and the shears' e by under 2%, but the one k-point splits tetragonal HfO2's two equal principal values by up to 6%.", "In 16 polar cells VASP, along our DFT code's patterns of shifts, differed on average by 2.9% in the ions' part of ε33, 3.7% in e33 and 0.6% in C33.", "In 3 doped hafnias, the standard deviation between two or three quasi-random arrangements was 0 to 2% in the monoclinic phase's mean static permittivity, 1 to 5% in the polar one's, 18 to 39% in the tetragonal one's and 7 to 43% in e33.", "In 5 doped zirconias, the standard deviation between two or three quasi-random arrangements was 0 to 1% in the monoclinic phase's mean static permittivity, 1 to 10% in the polar one's, 2 to 7% in the tetragonal one's and 3 to 32% in e33."], "doubts": ["Some of these results are doubtful; see the notes after them."], "phases": {"polar orthorhombic (Pca2₁)": {"mean_static_permittivity": {"r²SCAN+rVV10": 23.1, "r²SCAN": 23.9, "PBEsol": 24.4, "LDA": 23.2, "HSE06": 23.1}, "static_permittivity_11_22_33": {"r²SCAN+rVV10": [21.2, 23.0, 25.1], "r²SCAN": [21.8, 23.9, 25.9], "PBEsol": [22.5, 24.7, 26.1], "LDA": [21.2, 23.3, 25.0], "HSE06": [21.0, 23.1, 25.2]}, "mean_optical_permittivity": {"r²SCAN+rVV10": 4.82, "r²SCAN": 4.79, "PBEsol": 5.24, "LDA": 5.25, "HSE06": 4.47}, "e33_C_per_m2": {"r²SCAN+rVV10": -1.38, "r²SCAN": -1.22, "PBEsol": -1.24, "LDA": -1.46, "HSE06": -1.16}, "e31_C_per_m2": {"r²SCAN+rVV10": -1.11, "r²SCAN": -1.38, "PBEsol": -1.04, "LDA": -0.72, "HSE06": -1.48}, "e32_C_per_m2": {"r²SCAN+rVV10": -1.46, "r²SCAN": -1.46, "PBEsol": -1.34, "LDA": -1.34, "HSE06": -1.45}, "e15_C_per_m2": {"r²SCAN+rVV10": -0.14, "r²SCAN": -0.22, "PBEsol": -0.12, "LDA": -0.03, "HSE06": -0.25}, "e24_C_per_m2": {"r²SCAN+rVV10": 0.44, "r²SCAN": 0.42, "PBEsol": 0.48, "LDA": 0.5, "HSE06": 0.37}, "d33_pm_per_V": {"r²SCAN+rVV10": -2.6, "r²SCAN": -1.9, "PBEsol": -2.4, "LDA": -3.3, "HSE06": -1.5}, "d31_pm_per_V": {"r²SCAN+rVV10": -1.3, "r²SCAN": -2.8, "PBEsol": -1.4, "LDA": 0.3, "HSE06": -3.4}, "d32_pm_per_V": {"r²SCAN+rVV10": -2.9, "r²SCAN": -2.7, "PBEsol": -2.7, "LDA": -2.8, "HSE06": -2.5}, "d15_pm_per_V": {"r²SCAN+rVV10": -1.9, "r²SCAN": -3.4, "PBEsol": -1.8, "LDA": -0.4, "HSE06": -4.0}, "d24_pm_per_V": {"r²SCAN+rVV10": 5.4, "r²SCAN": 5.4, "PBEsol": 6.4, "LDA": 6.4, "HSE06": 4.6}, "d33f_pm_per_V": {"r²SCAN+rVV10": -4.05, "r²SCAN": -3.59, "PBEsol": -3.76, "LDA": -4.26, "HSE06": -3.32}, "C11_C22_C33_GPa": {"r²SCAN+rVV10": [337, 338, 352], "r²SCAN": [320, 337, 354], "PBEsol": [324, 327, 341], "LDA": [349, 342, 353], "HSE06": [314, 347, 363]}, "C23_C13_C12_GPa": {"r²SCAN+rVV10": [121, 112, 134], "r²SCAN": [121, 104, 125], "PBEsol": [120, 111, 131], "LDA": [126, 125, 146], "HSE06": [123, 100, 122]}, "C44_C55_C66_GPa": {"r²SCAN+rVV10": [81, 74, 102], "r²SCAN": [79, 68, 97], "PBEsol": [75, 68, 97], "LDA": [80, 76, 104], "HSE06": [81, 65, 96]}, "Hill_bulk_and_shear_moduli_GPa": {"r²SCAN+rVV10": [195, 94], "r²SCAN": [189, 91], "PBEsol": [190, 88], "LDA": [204, 94], "HSE06": [189, 91]}, "gap_eV": {"r²SCAN+rVV10": 3.92, "r²SCAN": 3.94, "PBEsol": 3.45, "LDA": 3.45, "HSE06": 5.03}, "lattice_constants_A": {"r²SCAN+rVV10": [5.261, 5.041, 5.111], "r²SCAN": [5.279, 5.055, 5.127], "PBEsol": [5.253, 5.037, 5.105], "LDA": [5.206, 4.998, 5.063], "HSE06": [5.27, 5.052, 5.12]}, "what_explains_them_in_r²SCAN+rVV10": {"volume_per_cation_site_A3": 33.89, "density_g_per_cm3": 7.94, "by_element": {"La": {"coordination": 6.7, "bond_A": 2.418, "bader_charge_e": 2.14, "mean_born_charge_e": 4.25, "shift_against_O_pm_per_MV_per_cm": 1.1, "shift_against_O_pm_per_percent_of_strain": -1.34}, "Hf": {"coordination": 6.6, "bond_A": 2.124, "bader_charge_e": 2.72, "mean_born_charge_e": 5.17, "shift_against_O_pm_per_MV_per_cm": 0.79, "shift_against_O_pm_per_percent_of_strain": -0.9}, "Zr": {"coordination": 6.6, "bond_A": 2.142, "bader_charge_e": 2.68, "mean_born_charge_e": 5.29, "shift_against_O_pm_per_MV_per_cm": 0.91, "shift_against_O_pm_per_percent_of_strain": -1.07}, "Ga": {"coordination": 4.7, "bond_A": 1.956, "bader_charge_e": 1.99, "mean_born_charge_e": 3.49, "shift_against_O_pm_per_MV_per_cm": 0.74, "shift_against_O_pm_per_percent_of_strain": -1.41}, "O": {"coordination": 3.2, "bond_A": 2.126, "bader_charge_e": -1.35, "mean_born_charge_e": -2.61}}, "largest_shear_stress_that_the_held_shape_leaves_GPa": 0.4, "anions'_mean_polar_shift_A": 0.251, "vacancies'_and_guest_anions'_sites": [{"what": "anion vacancy", "bonded_sites": ["Ga", "Hf", "Zr"], "nearest_dopant_A": 2.1, "nearest_vacancy_A": 4.8}, {"what": "anion vacancy", "bonded_sites": ["Hf", "La", "Zr"], "nearest_dopant_A": 2.0, "nearest_vacancy_A": 4.8}], "effective_polar_frequency_per_cm": 297, "ions'_part_of_the_permittivity_33": {"linear": 20.3, "between fields of ±1 MV/cm": 20.3}, "with_the_ions_clamped": {"e33_C_per_m2": 0.52, "C33_GPa": 416}, "ions'_part_of_e33_C_per_m2": {"linear": -1.9, "between strains of ±0.5%": -1.9}}}, "tetragonal (P4₂/nmc)": {"mean_static_permittivity": {"r²SCAN+rVV10": 34.1, "r²SCAN": 33.2, "PBEsol": 33.4, "LDA": 31.6, "HSE06": 32.1}, "static_permittivity's_principal_values": {"r²SCAN+rVV10": [25.5, 32.1, 44.7], "r²SCAN": [25.5, 32.4, 41.7], "PBEsol": [25.5, 33.5, 41.3], "LDA": [24.3, 31.2, 39.5], "HSE06": [25.4, 32.3, 38.8]}, "mean_optical_permittivity": {"r²SCAN+rVV10": 4.81, "r²SCAN": 4.78, "PBEsol": 5.24, "LDA": 5.24, "HSE06": 4.47}, "gap_eV": {"r²SCAN+rVV10": 4.41, "r²SCAN": 4.41, "PBEsol": 3.96, "LDA": 3.97, "HSE06": 5.6}, "lattice_constants_A": {"r²SCAN+rVV10": [5.127, 5.167, 5.094], "r²SCAN": [5.141, 5.187, 5.106], "PBEsol": [5.124, 5.15, 5.087], "LDA": [5.08, 5.099, 5.047], "HSE06": [5.134, 5.176, 5.098]}, "share_of_Hf_and_Zr_with_eight_bonds_of_those_that_vacancies_allow": {"r²SCAN+rVV10": 0.76, "r²SCAN": 0.67, "PBEsol": 0.62, "LDA": 0.71, "HSE06": 0.57}, "no_value": {"r²SCAN+rVV10": "It's unstable against some strain, so nothing that rests on its stiffness is given."}, "what_explains_them_in_r²SCAN+rVV10": {"volume_per_cation_site_A3": 33.74, "density_g_per_cm3": 7.976, "by_element": {"La": {"coordination": 7.3, "bond_A": 2.423, "bader_charge_e": 2.16, "mean_born_charge_e": 4.26, "shift_against_O_pm_per_MV_per_cm": 1.44}, "Hf": {"coordination": 6.6, "bond_A": 2.136, "bader_charge_e": 2.73, "mean_born_charge_e": 5.23, "shift_against_O_pm_per_MV_per_cm": 1.33}, "Zr": {"coordination": 6.2, "bond_A": 2.133, "bader_charge_e": 2.68, "mean_born_charge_e": 5.3, "shift_against_O_pm_per_MV_per_cm": 1.49}, "Ga": {"coordination": 4.0, "bond_A": 1.88, "bader_charge_e": 1.99, "mean_born_charge_e": 3.26, "shift_against_O_pm_per_MV_per_cm": 1.16}, "O": {"coordination": 3.1, "bond_A": 2.125, "bader_charge_e": -1.36, "mean_born_charge_e": -2.62}}, "largest_shear_stress_that_the_held_shape_leaves_GPa": 1.0, "anions'_mean_tetragonal_shift_along_a_b_c_A": [0.13, 0.23, 0.01], "vacancies'_and_guest_anions'_sites": [{"what": "anion vacancy", "bonded_sites": ["Hf", "Hf", "Hf", "Hf"], "nearest_dopant_A": 4.3, "nearest_vacancy_A": 5.7}, {"what": "anion vacancy", "bonded_sites": ["Hf", "Hf", "La", "Zr"], "nearest_dopant_A": 2.1, "nearest_vacancy_A": 5.7}], "effective_polar_frequency_per_cm": 234, "ions'_part_of_the_permittivity_33": {"linear": 32.7, "between fields of ±1 MV/cm": 32.8}}}, "monoclinic (P2₁/c)": {"mean_static_permittivity": {"r²SCAN+rVV10": 21.6, "r²SCAN": 21.5, "PBEsol": 21.4, "LDA": 21.2, "HSE06": 19.5}, "static_permittivity's_principal_values": {"r²SCAN+rVV10": [17.6, 22.7, 24.6], "r²SCAN": [17.9, 22.1, 24.4], "PBEsol": [18.0, 22.5, 23.7], "LDA": [17.6, 22.5, 23.5], "HSE06": [16.5, 20.0, 21.9]}, "mean_optical_permittivity": {"r²SCAN+rVV10": 4.66, "r²SCAN": 4.62, "PBEsol": 5.04, "LDA": 5.06, "HSE06": 4.3}, "Hill_bulk_and_shear_moduli_GPa": {"r²SCAN+rVV10": [164, 80]}, "gap_eV": {"r²SCAN+rVV10": 4.3, "r²SCAN": 4.39, "PBEsol": 3.83, "LDA": 3.77, "HSE06": 5.55}, "lattice_constants_A": {"r²SCAN+rVV10": [5.287, 5.122, 5.2], "r²SCAN": [5.319, 5.15, 5.206], "PBEsol": [5.296, 5.134, 5.191], "LDA": [5.235, 5.08, 5.155], "HSE06": [5.322, 5.158, 5.196]}, "what_explains_them_in_r²SCAN+rVV10": {"angles_deg": [90.0, 90.0, 97.8], "volume_per_cation_site_A3": 34.88, "density_g_per_cm3": 7.714, "by_element": {"La": {"coordination": 6.9, "bond_A": 2.406, "bader_charge_e": 2.15, "mean_born_charge_e": 4.24, "shift_against_O_pm_per_MV_per_cm": 0.62}, "Hf": {"coordination": 6.5, "bond_A": 2.12, "bader_charge_e": 2.71, "mean_born_charge_e": 5.12, "shift_against_O_pm_per_MV_per_cm": 0.65}, "Zr": {"coordination": 6.6, "bond_A": 2.139, "bader_charge_e": 2.68, "mean_born_charge_e": 5.23, "shift_against_O_pm_per_MV_per_cm": 0.68}, "Ga": {"coordination": 4.6, "bond_A": 1.961, "bader_charge_e": 1.99, "mean_born_charge_e": 3.49, "shift_against_O_pm_per_MV_per_cm": 1.77}, "O": {"coordination": 3.3, "bond_A": 2.126, "bader_charge_e": -1.35, "mean_born_charge_e": -2.58}}, "largest_shear_stress_that_the_held_shape_leaves_GPa": 1.9, "vacancies'_and_guest_anions'_sites": [{"what": "anion vacancy", "bonded_sites": ["Ga", "Hf", "Zr"], "nearest_dopant_A": 2.1, "nearest_vacancy_A": 8.6}, {"what": "anion vacancy", "bonded_sites": ["Ga", "Hf", "Hf"], "nearest_dopant_A": 2.1, "nearest_vacancy_A": 8.6}], "effective_polar_frequency_per_cm": 304, "ions'_part_of_the_permittivity_33": {"linear": 17.6, "between fields of ±1 MV/cm": 17.7}}}}, "changes": {"from": "Hf0.5Zr0.5O2, stress-free", "the polar phase's mean static permittivity": {"r²SCAN+rVV10": 0.2, "r²SCAN": 0.3, "PBEsol": 0.2, "LDA": 0.5, "HSE06": 0.4, "methods_agree_on_the_sign": "too close to tell"}, "the polar phase's e33, in C/m²": {"r²SCAN+rVV10": 0.14, "r²SCAN": 0.15, "PBEsol": 0.2, "LDA": 0.15, "HSE06": 0.19, "methods_agree_on_the_sign": "yes"}, "the polar phase's d33 with its plane clamped, in pm/V": {"r²SCAN+rVV10": -0.17, "r²SCAN": -0.11, "PBEsol": 0.06, "LDA": -0.1, "HSE06": 0.0, "methods_agree_on_the_sign": "no"}, "the tetragonal phase's mean static permittivity": {"r²SCAN+rVV10": -26.1, "r²SCAN": -44.1, "PBEsol": -30.0, "LDA": -14.6, "HSE06": -30.8, "methods_agree_on_the_sign": "yes"}, "the monoclinic phase's mean static permittivity": {"r²SCAN+rVV10": 3.1, "r²SCAN": 2.7, "PBEsol": 2.0, "LDA": 2.7, "HSE06": 1.4, "methods_agree_on_the_sign": "yes"}}, "r²SCAN+rVV10_structure_of_the_polar_phase": {"cell_A": [[10.522, 0.0, 0.0], [0.0, 10.082, 0.0], [0.0, 0.0, 10.223]], "fractional_positions": {"La": "0.9994 0.0152 0.9932; 0.4944 0.4917 0.4834", "Hf": "0.9807 0.9898 0.5058; 0.0199 0.7512 0.2547; 0.9823 0.4955 0.5061; 0.0167 0.2630 0.7475; 0.7296 0.7659 0.5026; 0.7369 0.2633 0.5220; 0.5153 0.7567 0.7512; 0.5163 0.7599 0.2452; 0.4897 0.4906 0.0028; 0.5177 0.2617 0.7538; 0.2661 0.9877 0.2543; 0.2336 0.7502 0.9985; 0.2315 0.7617 0.5040; 0.2535 0.2637 0.9905", "Zr": "0.0103 0.7526 0.7521; 0.9808 0.4780 0.9978; 0.0071 0.2636 0.2755; 0.7625 0.9897 0.7502; 0.7754 0.9688 0.2410; 0.7361 0.7483 0.9939; 0.7647 0.4847 0.2521; 0.7269 0.2624 0.0062; 0.4854 0.9915 0.0018; 0.4815 0.9950 0.5034; 0.2640 0.9858 0.7550; 0.2688 0.4938 0.7480; 0.2573 0.4915 0.2394; 0.2359 0.2593 0.4995", "Ga": "0.7672 0.5164 0.7262; 0.4926 0.2507 0.2426", "O": "0.8653 0.8537 0.8737; 0.8770 0.8518 0.6241; 0.8720 0.8473 0.3769; 0.8809 0.8422 0.1302; 0.9236 0.5747 0.8191; 0.8130 0.5932 0.5623; 0.9306 0.5858 0.3226; 0.8179 0.5826 0.0710; 0.8921 0.3134 0.8996; 0.8818 0.3637 0.6386; 0.8634 0.3552 0.3920; 0.8826 0.3523 0.1407; 0.9332 0.0828 0.7789; 0.8077 0.0856 0.5573; 0.9184 0.0906 0.3243; 0.8128 0.0974 0.0872; 0.6125 0.8899 0.8758; 0.6295 0.9051 0.6246; 0.6223 0.9008 0.3710; 0.6359 0.8872 0.1213; 0.6825 0.6541 0.8153; 0.5687 0.6798 0.5757; 0.6685 0.6451 0.3321; 0.5648 0.6626 0.0668; 0.6115 0.3837 0.8850; 0.6456 0.3951 0.6439; 0.6271 0.3198 0.3576; 0.6329 0.4056 0.1247; 0.6766 0.1512 0.8327; 0.5671 0.1634 0.5764; 0.5639 0.1533 0.0936; 0.3651 0.8535 0.8784; 0.3800 0.8586 0.6299; 0.3690 0.8533 0.3779; 0.3860 0.8570 0.1256; 0.4339 0.5914 0.8210; 0.3104 0.5990 0.5777; 0.4212 0.5927 0.2851; 0.3094 0.5741 0.0540; 0.3731 0.3587 0.8725; 0.3759 0.3438 0.6290; 0.3481 0.3544 0.3622; 0.3887 0.3497 0.1229; 0.4226 0.0986 0.8325; 0.3124 0.0879 0.5738; 0.4316 0.0945 0.3239; 0.2963 0.0874 0.0740; 0.1226 0.8783 0.8722; 0.1274 0.8961 0.6279; 0.1146 0.8957 0.3785; 0.1416 0.8767 0.1329; 0.1735 0.6516 0.8247; 0.0625 0.6629 0.5724; 0.1819 0.6565 0.3308; 0.0741 0.6365 0.0858; 0.1274 0.3929 0.8742; 0.1307 0.3953 0.6240; 0.1100 0.3992 0.3769; 0.1257 0.3465 0.1203; 0.1651 0.1461 0.8450; 0.0621 0.1650 0.5606; 0.1703 0.1514 0.3143"}}, "notes_on_the_results": {"doubts": ["In every method the tetragonal cell has distorted with the cell's own period, and only 57 to 76% of the Hf and Zr that could have eight bonds keep them. That can halve its permittivity.", "In r²SCAN+rVV10 the tetragonal cell would deform if it were wholly free, so its permittivity is only that of a held cell. The other methods weren't tested for that."]}, "run_times": ["one phase's search with PET-MAD, and its r²SCAN+rVV10 relaxations in our DFT code, 6 runs (94 atoms): 625 to 7,023 s each on 8 vCPUs (AMD EPYC).", "r²SCAN+rVV10 relaxations and responses to fields and strains, for 3 phases, in our DFT code (94 atoms): 2,643 s on 16 vCPUs (AMD EPYC).", "the phases relaxed again in r²SCAN, in our DFT code, with steps from PET-MAD (94 atoms): 190 s on 8 vCPUs (AMD EPYC).", "r²SCAN relaxations and responses to fields and strains, for 3 phases, in our DFT code (94 atoms): 1,287 s on 16 vCPUs (AMD EPYC).", "the phases relaxed again in PBEsol, in our DFT code, with steps from PET-MAD (94 atoms): 198 s on 8 vCPUs (AMD EPYC).", "PBEsol relaxations and responses to fields and strains, for 3 phases, in our DFT code (94 atoms): 1,278 s on 16 vCPUs (AMD EPYC).", "the phases relaxed again in LDA, in our DFT code, with steps from PET-MAD (94 atoms): 325 s on 8 vCPUs (AMD EPYC).", "LDA relaxations and responses to fields and strains, for 3 phases, in our DFT code (94 atoms): 1,096 s on 16 vCPUs (AMD EPYC).", "HSE06 relaxations and responses to fields and strains, for 3 phases, in our DFT code (94 atoms): 448 s on one H200."]}